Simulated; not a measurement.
{"formula": "Sc2NbRh5", "space_group": "Pbam", "property": "electric field gradients and quadrupole couplings", "method": {"name": "r²SCAN", "program": "dft", "known_error": "In our tests on 74 crystals, 83 quadrupole couplings of various elements lay typically 10% from the measured ones, and within 25% four times in five, though small ones can be far off."}, "notes": ["The gradients are for atoms at rest. Vzz is the tensor's principal value of largest size. A coupling is the size of eQVzz/h, for the isotope's tabulated quadrupole moment Q (Stone, IAEA, INDC(NDS)-0833, 2021). A site's number counts its element's sites in the structure's order."], "caution": "Some of these results are doubtful; see the notes after them.", "structure": {"cell": {"a": 5.523, "b": 10.578, "c": 4.273}, "sites": [["Sc", "4g", 0.1502, 0.3558, 0], ["Nb", "2b", 0, 0, 0.5], ["Rh", "2d", 0, 0.5, 0.5], ["Rh", "4g", 0.1737, 0.1047, 0], ["Rh", "4h", 0.1088, 0.7638, 0.5]], "relaxed_in": "r²SCAN", "starting_structure": "a calculated one from the Alexandria database"}, "values": {"sites": {"Sc": {"Vzz_1e21_V_per_m2": 0.52, "asymmetry": 0.06, "isotope": "45Sc", "quadrupole_coupling_size_MHz": 2.75, "highest_NQR_line_MHz": 0.59}, "Nb": {"Vzz_1e21_V_per_m2": -3.45, "asymmetry": 0.86, "Vzz_axis": "along c", "isotope": "93Nb", "quadrupole_coupling_size_MHz": 26.7, "highest_NQR_line_MHz": 4.18}, "Rh1": {"Vzz_1e21_V_per_m2": -6.22, "asymmetry": 0.67}, "Rh2": {"Vzz_1e21_V_per_m2": 2.94, "asymmetry": 0.4}, "Rh3": {"Vzz_1e21_V_per_m2": -6.64, "asymmetry": 0.75}}}, "ground_state": {"method": "r²SCAN", "program": "dft", "energy_above_hull_meV_per_atom": 70, "magnetic_order": "none"}, "notes_on_the_results": {"notes": ["By Löwdin's projections, Nb's d orbitals hold 4.04 electrons, and dxy + dx²−y² − (dxz + dyz)/2 − dz² is −0.06, with z along the axis of Vzz. These counts move charge from anions to cations, so they compare only between sites with like neighbours, and to about 0.03 electron. A positive imbalance makes Vzz more positive, but uneven p orbitals, which aren't counted, often outweigh it.", "At Sc, Rh1, Rh2 and Rh3, a coarser mesh of k-points may change the gradient by up to a quarter, or by 0.04 × 10²¹ V/m² where it is small.", "Where the asymmetry is near 1, Vzz's sign and axis say little."]}, "run_times": {"this_property": ["r²SCAN single point with electric field gradients, 2 runs (16 atoms): 19 s (378 k-points) and 28 s (780 k-points) on 16 vCPUs (Intel Xeon).", "r²SCAN single point (16 atoms, 378 k-points): 31 s on 16 vCPUs (Intel Xeon).", "Together these used 21 vCPU-minutes."]}}